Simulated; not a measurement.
{"formula": "CsLuS2", "space_group": "P6_3/mmc", "property": "Bader charges", "method": {"name": "r²SCAN+rVV10, with Bader's analysis of the density", "program": "our DFT code", "known_error": "In our tests on over 100 crystals, our DFT code's and VASP's mean charges of an element differed by 0.01 e in the median, and by about 0.3 e at most, in perchlorates, where our DFT code's match a calculation with all the electrons."}, "notes": ["A Bader charge is not an oxidation state: in a salt it's usually smaller, and in an alloy it also counts how the atoms share the space.", "Our own script averages the atoms' charges, and gives any maximum of the density on a bond between two like atoms of a non-metal or metalloid to those atoms.", "The remaining notes are on the crystal's structure and ground state.", "The gap in r²SCAN+rVV10 is typically 20 to 30% too narrow, by our tests."], "structure": {"cell": {"a": 3.97, "c": 15.961}, "sites": [["Cs", "2c", "1/3", "2/3", 0.25], ["Lu", "2a", 0, 0, 0], ["S", "4f", "1/3", "2/3", 0.5902]], "relaxed_in": "r²SCAN+rVV10", "starting_structure": "a calculated one from the Materials Project"}, "values": {"mean_charges_e": {"Cs": 0.78, "Lu": 2.0, "S": -1.39}, "mean_basin_volumes_Å3": {"Cs": 33.7, "Lu": 14.0, "S": 30.6}}, "ground_state": {"method": "r²SCAN+rVV10", "program": "our DFT code", "energy_above_hull_meV_per_atom": 0, "magnetic_order": "none"}, "run_times": {"this_property": ["Our DFT code, r²SCAN+rVV10 single point with Bader charges (8 atoms, 300 k-points): 17 s on 4 vCPUs (AMD EPYC)."]}}